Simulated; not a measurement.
{"series": "Defects between the sites in zinc-blende ZnSe, at the charge +1", "what_changes": "the guest", "about": "These values are gathered from the members' own records, and the series may have further members that aren't given here. A pair of members is compared in the methods that have both. The methods disagree on it if two put it in opposite orders, each by more than any stated margin, and it's otherwise too close to tell if one is within that margin. Signs are counted likewise. A percentage is null where the mean size is within the margin. Agreement between methods doesn't show that they're right.", "quantities": [{"quantity": "the relaxation volume with the Fermi level tied to the conduction band's edge, in Å³", "methods_and_checks": ["Plane-wave PAW DFT, from supercells' stresses, with each method on its own lattice. Against measurements, and as a share of their mean size, HSE06 missed the volumes of 12 dopants in Si, Ge, GaAs and diamond by 20% on average, the pressure shifts of 16 levels in Si, Ge, GaAs and InP by 19%, and the traceless dipoles of 6 defects in Si and diamond by 26%, with every clear sign right. Most of those levels' shifts are largely the band's own. No other host was checked, and so no oxide or nitride."], "members": [{"member": "an interstitial H", "HSE06": 27.5, "DD-r²SCAN": 26.5, "r²SCAN": 25.8}, {"member": "an interstitial Se", "HSE06": 44.4, "DD-r²SCAN": 44.1, "r²SCAN": 43.6}], "agreement": {"margin": 0.7, "all methods": {"on_each_member's_sign": {"agree": 2, "disagree": 0}, "on_each_pair's_order": {"agree": 1, "disagree": 0}}, "DD-r²SCAN against HSE06": {"on_each_member's_sign": {"agree": 2, "disagree": 0}, "on_each_pair's_order": {"agree": 1, "disagree": 0}, "mean_difference": -0.65, "mean_absolute_difference_as_percent_of_the_mean_size": 1.8, "mean_absolute_difference_in_changes_between_members_as_percent_of_their_mean_size": 4.1}, "r²SCAN against HSE06": {"on_each_member's_sign": {"agree": 2, "disagree": 0}, "on_each_pair's_order": {"agree": 1, "disagree": 0}, "mean_difference": -1.25, "mean_absolute_difference_as_percent_of_the_mean_size": 3.5, "mean_absolute_difference_in_changes_between_members_as_percent_of_their_mean_size": 5.3}}}]}